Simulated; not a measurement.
{"formula": "ScRuGa", "space_group": "P-62m", "property": "Mössbauer parameters", "of": {"nucleus": "99Ru"}, "method": {"name": "r²SCAN", "program": "dft", "known_error": "In our tests its isomer shifts missed 11 measured ones by 0.06 mm/s on average, of a range of 1.9."}, "notes": ["The parameters are for atoms at rest. Velocities are for the γ ray of 89.4 keV. The coupling is eQVzz, for the excited level's tabulated quadrupole moment Q of +231 mb (Stone, IAEA, INDC(NDS)-0833, 2021). A site's number counts its element's sites in the structure's order.", "The isomer shift is against Ru metal, from the density at the nucleus by a straight line that is fitted to the measured shifts of 11 sites. Four of those are complex ions, which we calculated in salts of our own choice. We haven't compared this nucleus's calculated couplings with measured ones."], "structure": {"cell": {"a": 7.213, "c": 3.285}, "sites": [["Sc", "3f", 0.3862, 0, 0], ["Ru", "1a", 0, 0, 0], ["Ru", "2d", "1/3", "2/3", 0.5], ["Ga", "3g", 0.7207, 0, 0.5]], "relaxed_in": "r²SCAN", "starting_structure": "a calculated one from the Open Quantum Materials Database"}, "values": {"sites": {"Ru1": {"isomer_shift_mm_per_s": -0.32, "quadrupole_coupling_mm_per_s": 0.37, "Vzz_1e21_V_per_m2": 4.77, "asymmetry": 0, "Vzz_axis": "along c"}, "Ru2": {"isomer_shift_mm_per_s": -0.07, "quadrupole_coupling_mm_per_s": 0.29, "Vzz_1e21_V_per_m2": 3.78, "asymmetry": 0, "Vzz_axis": "along c"}}, "mean_isomer_shift_mm_per_s": -0.15}, "ground_state": {"method": "r²SCAN", "program": "dft", "energy_above_hull_meV_per_atom": 64, "magnetic_order": "none"}, "notes_on_the_results": {"notes": ["By Löwdin's projections, Ru1's d orbitals hold 7.60 electrons, and dxy + dx²−y² − (dxz + dyz)/2 − dz² is +0.26, with z along the axis of Vzz; Ru2's d orbitals hold 7.59 electrons, and dxy + dx²−y² − (dxz + dyz)/2 − dz² is +0.01, with z along the axis of Vzz. These counts move charge from anions to cations, so they compare only between sites with like neighbours, and to about 0.03 electron. A positive imbalance makes Vzz more positive, but uneven p orbitals, which aren't counted, often outweigh it.", "The remaining notes are on the crystal's structure and ground state.", "The crystal lies 64 meV per atom above another structure of this formula, one built by analogy with a form of ScRuSi, in space group P-62m too but with its atoms arranged differently."]}, "run_times": {"this_property": ["r²SCAN single point with electric field gradients (9 atoms, 3,600 k-points): 41 s on 16 vCPUs (Intel Xeon).", "r²SCAN single point with electric field gradients (9 atoms, 1,539 k-points): 32 s on 4 vCPUs (AMD EPYC).", "r²SCAN single point (9 atoms, 735 k-points): 24 s on 4 vCPUs (AMD EPYC).", "Together these used 15 vCPU-minutes."]}}